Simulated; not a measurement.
{"formula": "NiV2S4", "space_group": "Fd-3m", "property": "Bader charges", "method": {"name": "r²SCAN, with Bader's analysis of the density", "program": "our DFT code", "known_error": "In our tests on over 100 crystals, our DFT code's and VASP's mean charges of an element differed by 0.01 e in the median, and by about 0.3 e at most, in perchlorates, where our DFT code's match a calculation with all the electrons."}, "notes": ["A Bader charge is not an oxidation state: in a salt it's usually smaller, and in an alloy it also counts how the atoms share the space.", "Our own script averages the atoms' charges, and gives any maximum of the density on a bond between two like atoms of a non-metal or metalloid to those atoms.", "Electrons between the atoms, as in an electride, count as an atom's unless the density has a maximum there.", "The remaining notes are on the crystal's structure and ground state.", "Without a U, r²SCAN can turn an insulating sulfide or selenide with moments into a metal, as r²SCAN did GaV₄S₈ in our tests, though most such metals had no gap in HSE06 either.", "r²SCAN can give a metal moments that are too large, or that the real one lacks, and can choose the wrong order."], "caution": "The crystal's structure or ground state is in some doubt; see the notes after the results.", "structure": {"origin_choice": 2, "cell": {"a": 9.775}, "sites": [["Ni", "8a", 0.125, 0.125, 0.125], ["V", "16d", 0.5, 0.5, 0.5], ["S", "32e", 0.254, 0.254, 0.254]], "relaxed_in": "r²SCAN", "starting_structure": "a calculated one from the Alexandria database"}, "values": {"mean_charges_e": {"Ni": 0.65, "V": 1.54, "S": -0.93}, "mean_basin_volumes_Å3": {"Ni": 12.5, "V": 9.3, "S": 21.4}}, "ground_state": {"method": "r²SCAN", "program": "our DFT code", "energy_above_hull_meV_per_atom": 35, "magnetic_order": "ferrimagnetic"}, "notes_on_the_results": {"notes": ["The remaining notes are on the crystal's structure and ground state.", "Another structure of this formula, one from the Materials Project in space group C2/m, lies 26 meV per atom below the crystal."]}, "run_times": {"this_property": ["Our DFT code, r²SCAN single point with Bader charges (14 atoms, 7×7×7 k-mesh, spin-polarised): 56 s on 4 vCPUs (AMD EPYC)."]}}